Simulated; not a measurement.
{"formula": "Ag2HgCl4", "space_group": "I-42m", "property": "band gap", "method": {"name": "HSE06, without phonons or spin–orbit coupling, but for the values that name the coupling", "program": "dft", "known_error": "In our tests on 80 compounds of Cu or Ag, HSE06 missed the measured gap by 0.35 eV on average, and was usually too narrow."}, "notes": ["The change that spin–orbit coupling makes to the gap is from HSE06 made self-consistent with it."], "structure": {"cell": {"a": 5.414, "c": 12.544}, "sites": [["Ag", "4d", 0, 0.5, 0.25], ["Hg", "2a", 0, 0, 0], ["Cl", "8i", 0.2718, 0.2718, 0.1135]], "relaxed_in": "r²SCAN+rVV10", "starting_structure": "a calculated one, made by putting other elements into a structure from the Materials Project or the Crystallography Open Database and relaxing it with the learned potential PET-OMat"}, "values": {"band_gap_eV": 2.54, "gap_type": "direct", "valence_top_at": "Γ", "conduction_bottom_at": "Γ", "least_direct_gap_eV": 2.54, "band_gap_with_spin_orbit_eV": 2.49, "least_direct_gap_with_spin_orbit_eV": 2.49}, "ground_state": {"method": "r²SCAN+rVV10", "program": "dft", "energy_above_hull_meV_per_atom": 87, "band_gap_eV": 1.47, "band_gap_with_spin_orbit_eV": 1.41, "magnetic_order": "none"}, "run_times": {"this_property": ["HSE06 single point with band energies (7 atoms, 75 k-points, bands at 5 k-points): 25 s on 16 vCPUs (Intel Xeon).", "HSE06 single point (7 atoms, 3×3×3 k-mesh): 9 s on 16 vCPUs (Intel Xeon).", "HSE06+SOC single point (7 atoms, 3×3×3 k-mesh): 59 s on 16 vCPUs (Intel Xeon).", "Together these used 25 vCPU-minutes."]}}